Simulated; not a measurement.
{"series": "ZrO2 with 4 X on cation sites and 4 Nb on cation sites, in a cell of 32 formula units, stress-free", "what_changes": "the element X", "about": "These values are gathered from the members' own records, and the series may have further members that aren't given here. A pair of members is compared in the methods that have both. The methods disagree on it if two put it in opposite orders, each by more than any stated margin, and it's otherwise too close to tell if one is within that margin. Signs are counted likewise. A percentage is null where the mean size is within the margin. Agreement between methods doesn't show that they're right.", "quantities": [{"quantity": "the monoclinic (P2₁/c) phase's energy over the polar phase's, in meV per formula unit"}, {"quantity": "the tetragonal (P4₂/nmc) phase's energy over the polar phase's, in meV per formula unit"}, {"quantity": "the polar phase's gap, in eV", "methods_and_checks": ["DFT, from structures that the learned potential PET-MAD proposed. Each semilocal functional has its own relaxations, and any other method is a single point on those of r²SCAN+rVV10. The gap counts a defect's level. The nearest checks against measurements follow. The HSE06 gap, against a film of Hf0.5Zr0.5O2: 6% too high on 1 value (mark 10%). This met our marks."], "agreement": {"margin": 0.03, "all methods": {"on_each_pair's_order": {"agree": 2, "disagree": 7, "too_close_to_tell": 12}}, "PBEsol against r²SCAN+rVV10": {"on_each_pair's_order": {"agree": 11, "disagree": 0, "too_close_to_tell": 10}, "mean_difference": -0.417, "mean_absolute_difference_as_percent_of_the_mean_size": 11.9}, "LDA against r²SCAN+rVV10": {"on_each_pair's_order": {"agree": 5, "disagree": 5, "too_close_to_tell": 11}, "mean_difference": -0.469, "mean_absolute_difference_as_percent_of_the_mean_size": 13.3}, "r²SCAN against r²SCAN+rVV10": {"on_each_pair's_order": {"agree": 7, "disagree": 0, "too_close_to_tell": 8}, "mean_difference": 0.0367, "mean_absolute_difference_as_percent_of_the_mean_size": 1.1}}}, {"quantity": "the barrier to uniform reversal by the tetragonal structure, in meV per formula unit"}, {"quantity": "the barrier to uniform reversal across the cation planes, in meV per formula unit"}, {"quantity": "the barrier on the lowest free path found, in meV per formula unit"}, {"quantity": "the polarisation that reverses by the tetragonal structure, in μC/cm²", "methods_and_checks": ["DFT, from structures that the learned potential PET-MAD proposed. Each semilocal functional has its own relaxations, and any other method is a single point on those of r²SCAN+rVV10. The nearest checks against measurements follow, for r²SCAN+rVV10. The polarisation by the tetragonal route, against spontaneous ones inferred from Y-doped HfO2 films: 12% off on 3 values (mark 20%). This met our marks. That polarisation, against √3 times the remanent one of (111) HfO2 films with Ce, Y or Zr: 2.1 times as large on 5 values (mark 20%); the changes are 46% off; 2 of 2 go the right way. This missed our marks. A remanent value counts only the part of a film that is polar and switches."]}, {"quantity": "the polarisation that reverses across the cation planes, in μC/cm²", "methods_and_checks": ["DFT, from structures that the learned potential PET-MAD proposed. Each semilocal functional has its own relaxations, and any other method is a single point on those of r²SCAN+rVV10. The nearest checks against measurements follow, for r²SCAN+rVV10. The polarisation by the tetragonal route, against spontaneous ones inferred from Y-doped HfO2 films: 12% off on 3 values (mark 20%). This met our marks. That polarisation, against √3 times the remanent one of (111) HfO2 films with Ce, Y or Zr: 2.1 times as large on 5 values (mark 20%); the changes are 46% off; 2 of 2 go the right way. This missed our marks. A remanent value counts only the part of a film that is polar and switches."], "agreement": {"margin": 0.3, "all methods": {"on_each_pair's_order": {"agree": 4, "disagree": 0, "too_close_to_tell": 6}}, "r²SCAN against r²SCAN+rVV10": {"on_each_pair's_order": {"agree": 5, "disagree": 0, "too_close_to_tell": 5}, "mean_difference": 2.24, "mean_absolute_difference_as_percent_of_the_mean_size": 3.4}, "PBEsol against r²SCAN+rVV10": {"on_each_pair's_order": {"agree": 6, "disagree": 0, "too_close_to_tell": 4}, "mean_difference": -0.14, "mean_absolute_difference_as_percent_of_the_mean_size": 0.3}, "LDA against r²SCAN+rVV10": {"on_each_pair's_order": {"agree": 5, "disagree": 0, "too_close_to_tell": 5}, "mean_difference": -0.8, "mean_absolute_difference_as_percent_of_the_mean_size": 1.2}}}]}